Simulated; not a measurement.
{"formula": "WO2", "space_group": "P2_1/c", "property": "the formation energy and the cohesive energy", "method": {"name": "the RPA on formation and cohesion, starting from the crystal as relaxed in r²SCAN", "program": "VASP 6.6.1", "as_run": ["VASP calculated the energy by the RPA, with exact exchange, on r²SCAN's orbitals, for the structure that r²SCAN relaxed, and moved no atom."], "by_quantity": ["formation energy, cohesive energy: RPA"], "in_general": "Exact exchange plus correlation in the random-phase approximation (RPA), on r²SCAN's orbitals, for the relaxed crystal, its elements and most free atoms, without vibrations. It takes metals and magnets. In our tests it missed 41 measured formation enthalpies by 0.05 eV per atom on average, and r²SCAN by 0.07. Twelve light insulators' cohesive energies were 0.1 to 0.4 eV per atom below the measurements in Goldzak et al. (2022). VASP gives the exchange and correlation energies. In a second check, our DFT code repeats them for the crystal and most elements, but no free atom. Our own scripts combine and extrapolate runs with several cutoffs, k-meshes, boxes and frozen cores.", "caveats": ["The error is judged from the changes with the k-mesh and from tests against a second program. The cohesive energy's error also has an allowance for the free atoms, which is largest, and partly a guess, for an open d shell. Both errors leave out the RPA's own error.", "The RPA's orbitals, r²SCAN's and not PBEsol's, were chosen here partly because they matched measured energies and volumes slightly better, in tests that may have included this crystal."]}, "notes": ["VASP calculated the energy by the RPA, with exact exchange, on r²SCAN's orbitals, for the structure that r²SCAN relaxed, and moved no atom.", "The error is judged from the changes with the k-mesh and from tests against a second program. The cohesive energy's error also has an allowance for the free atoms, which is largest, and partly a guess, for an open d shell. Both errors leave out the RPA's own error. The calculations went as far as 36 k-points for WO₂, with reduced cutoffs on the finest mesh."], "values": {"formation_energy_by_the_RPA_in_eV_per_atom": -1.99, "cohesive_energy_by_the_RPA_in_eV_per_atom": 6.44}, "structure": {"cell": {"a": 5.563, "b": 4.91, "c": 5.672, "beta": 120.8}, "sites": [["W", "4e", 0.2288, 0.0071, 0.2143], ["O", "4e", 0.1138, 0.7206, 0.3782], ["O", "4e", 0.3901, 0.1986, 0.5925]], "relaxed_in": "r²SCAN", "starting_structure": "a guess that was made from an entry of the Crystallography Open Database, and that a learned potential may have relaxed"}, "notes_on_the_results": {"notes": ["Formation energy by the RPA: −1.99 ± 0.03 eV per atom, from bcc W (space group Im-3m) and O₂ molecules, whose energies were found beforehand. Solid W is as r²SCAN+rVV10 relaxed it.", "r²SCAN itself gives a formation energy of −2.095 eV per atom.", "Cohesive energy by the RPA: 6.44 ± 0.06 eV per atom, from free atoms, without zero-point motion. For comparison, it gives 8.43 for bcc W and 2.46 for O₂ molecules, in eV per atom.", "r²SCAN itself gives a cohesive energy of 6.64 eV per atom. On the same structure as the RPA, exact exchange alone gives 2.6 eV per atom. All of these leave out spin–orbit coupling, which lowers a free atom of W, whose shell is open. That alone would make a measured cohesive energy lower, by up to about 0.12 eV per atom."], "on_the_method": {"uncertainty_of_the_calculation": {"formation energy": "0.03 eV per atom", "cohesive energy": "0.06 eV per atom"}}}, "run_times": {"this_calculation": ["Choice of k-meshes: 1 s on 4 vCPUs (Intel Xeon).", "VASP, r²SCAN ground state (12 atoms, 12×12×12 k-mesh): 15 min on 16 vCPUs (AMD EPYC).", "VASP, RPA@r²SCAN total energy with its ground state (12 atoms, 2×2×2 k-mesh, 540 eV cutoff, all bands, 360 eV response cutoff): 1.8 h on 32 vCPUs (AMD EPYC).", "VASP, RPA@r²SCAN total energy at reduced cutoffs with its ground state (12 atoms, 2×2×2 k-mesh, 400 eV cutoff, bands to 220 eV, 150 eV response cutoff): 4.8 min on 16 vCPUs (Intel Xeon).", "VASP, RPA@r²SCAN total energy at reduced cutoffs with its ground state, 2 runs (12 atoms, 400 eV cutoff, bands to 220 eV, 150 eV response cutoff): 12 min (16 k-points) and 29 min (36 k-points) on 32 vCPUs (Intel Xeon).", "Together these used 84 vCPU-hours."]}}